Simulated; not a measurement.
{"formula": "Ba3V2O8", "space_group": "R-3m", "property": "the optical frequencies, with the atoms that move in each", "method": {"name": "lattice dynamics at Γ, starting from the crystal as relaxed in BEEF-vdW", "program": "VASP 6.6.1", "run_in": "BEEF-vdW", "as_run": ["VASP calculated the vibrations at Γ from displacements in BEEF-vdW, for the relaxed crystal."], "in_general": "The harmonic frequencies at the zone centre of the primitive cell are calculated in the ground state's own method and magnetic order, for a metal or an insulator. They leave out the longitudinal shift, anharmonicity and the rest of the zone, so they can't show that a crystal is stable. Against 15 or more crystals' measurements, r²SCAN's and HSE06's highest frequency was typically 2 or 3% off, more if soft. Our DFT code gives the force constants, or VASP the forces on displaced atoms, from which our own scripts take them. The scripts impose the crystal's symmetry and the acoustic sum rule, and find the modes."}, "notes": ["VASP calculated the vibrations at Γ from displacements in BEEF-vdW, for the relaxed crystal."], "structure": {"cell": {"a": 5.89, "c": 21.535}, "sites": [["Ba", "3a", 0, 0, 0], ["Ba", "6c", 0, 0, 0.2055], ["V", "6c", 0, 0, 0.4072], ["O", "6c", 0, 0, 0.3278], ["O", "18h", 0.1602, 0.8398, 0.566]], "relaxed_in": "BEEF-vdW", "starting_structure": "a measured one from the Crystallography Open Database"}, "values": {"lowest_optical_vibration_at_Γ_in_cm⁻¹": 38, "highest_vibration_at_Γ_without_the_longitudinal_shift_in_cm⁻¹": 832}, "notes_on_the_results": {"notes": ["Optical vibrations at Γ in cm⁻¹, each with the element that has the largest share of its kinetic energy: 38 (×2, 70% Ba), 67 (100% O), 87 (×2, 49% Ba), 92 (×2, 99% Ba), 98 (100% O), 100 (96% Ba), 118 (×2, 58% O), 125 (100% Ba), 145 (36% Ba), 156 (×2, 80% O), 158 (×2, 99% O), 168 (52% V), 315 (×2, 99% O), 336 (×2, 93% O), 344 (×2, 80% O), 363 (78% O), 370 (×2, 80% O), 403 (91% O), 749 (×2, 63% O), 753 (×2, 63% O), 780 (76% O), 805 (68% O), 819 (96% O), 832 (91% O). In a polar crystal these are the transverse frequencies.", "Each element's frequency in cm⁻¹, if one of its atoms moved in every primitive cell, all in step, with the other atoms held, as a root mean square over sites and directions: Ba 90, V 495 and O 448. The root mean square of all the frequencies at Γ, with the three acoustic ones as zero, is 404 cm⁻¹."]}, "run_times": {"this_calculation": ["VASP, BEEF-vdW forces in one displaced cell for Γ phonons, 12 runs (13 atoms, 50 k-points): 1.7 to 4.1 min each on 16 vCPUs, summing to 33 min."]}}